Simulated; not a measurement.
{"formula": "BaCoPaO5", "space_group": "C2/c", "property": "electric field gradients and quadrupole couplings", "method": {"name": "r²SCAN+U (U = 2.3 eV on Co)", "program": "dft", "known_error": "In our tests on 74 crystals, none a known magnet or with a U, 83 quadrupole couplings lay typically 10% from the measured ones, but small ones can be far off, and in four salts with nearly degenerate d orbitals Fe's Mössbauer splittings were mostly 1.6 to 3 times too large."}, "notes": ["The gradients are for atoms at rest. Vzz is the tensor's principal value of largest size. A coupling is the size of eQVzz/h, for the isotope's tabulated quadrupole moment Q (Stone, IAEA, INDC(NDS)-0833, 2021). A site's number counts its element's sites in the structure's order.", "Spin–orbit coupling is left out, which can move the gradients at and beside Pa. In our tests it moved some heavy elements' by next to nothing, and Bi's in Bi₂Se₃ by over half.", "The gradients are those of the magnetic state, whose order, uneven filling of the orbitals or slight distortion can give a site a gradient or an asymmetry that the structure's symmetry forbids. Where it makes a site's atoms differ, the largest is given. An NQR line leaves out the hyperfine field of that order, which would split it.", "The remaining notes are on the crystal's structure and ground state.", "Few compounds of Pa have been made, so a missing competing phase is likelier than usual.", "In our tests on oxides, the gap in r²SCAN with a U missed measured ones by 0.5 eV on average, and was about as often too wide as too narrow.", "r²SCAN+U can choose the wrong magnetic order, or give one to a crystal that really has none."], "caution": "The crystal's structure or ground state is in some doubt; see the notes after the results.", "values": {"sites": {"Ba": {"Vzz_1e21_V_per_m2": 19.9, "asymmetry": 0.44, "isotope": "137Ba", "quadrupole_coupling_size_MHz": 114, "highest_NQR_line_MHz": 58.8}, "Co": {"Vzz_1e21_V_per_m2": 15.6, "asymmetry": 0.58, "Vzz_axis": "along b", "isotope": "59Co", "quadrupole_coupling_size_MHz": 159, "highest_NQR_line_MHz": 32.8}, "Pa": {"Vzz_1e21_V_per_m2": null}, "O1": {"Vzz_1e21_V_per_m2": -0.34, "asymmetry": 0.39, "isotope": "17O", "quadrupole_coupling_size_MHz": 0.211, "highest_NQR_line_MHz": 0.062}, "O2": {"Vzz_1e21_V_per_m2": 3.68, "asymmetry": 0.52, "isotope": "17O", "quadrupole_coupling_size_MHz": 2.28, "highest_NQR_line_MHz": 0.652}, "O3": {"Vzz_1e21_V_per_m2": 3.77, "asymmetry": 0.45, "isotope": "17O", "quadrupole_coupling_size_MHz": 2.33, "highest_NQR_line_MHz": 0.675}}}, "structure": {"cell": {"a": 7.189, "b": 10.002, "c": 7.959, "beta": 111.82}, "sites": [["Ba", "4e", 0, 0.3365, 0.25], ["Co", "4e", 0, 0.6835, 0.25], ["Pa", "4a", 0, 0, 0], ["O", "4e", 0, 0.0763, 0.25], ["O", "8f", 0.0908, 0.201, 0.6096], ["O", "8f", 0.1843, 0.4369, 0.9052]], "relaxed_in": "r²SCAN+U (U = 2.3 eV on Co)", "starting_structure": "a calculated one from the Alexandria database"}, "ground_state": {"method": "r²SCAN+U", "program": "dft", "energy_above_hull_meV_per_atom": 92, "magnetic_order": "antiferromagnetic"}, "notes_on_the_results": {"notes": ["In 10²¹ V/m², Vzz comes out as −32.2 (asymmetry 0.33) at Pa. That isn't given as a value, since the f shell may be partly filled, and this calculation can't be relied on for which of its orbitals are filled.", "By Löwdin's projections, Co's d orbitals hold 6.93 electrons, and dxy + dx²−y² − (dxz + dyz)/2 − dz² is +0.61, with z along the axis of Vzz. These counts move charge from anions to cations, so they compare only between sites with like neighbours, and to about 0.03 electron. A positive imbalance makes Vzz more positive, but uneven p orbitals, which aren't counted, often outweigh it.", "The remaining notes are on the crystal's structure and ground state.", "The electrons with a U may settle in several states, and this is the lowest that a search found in this cell."]}, "run_times": {"this_property": ["r²SCAN+U single point with electric field gradients (16 atoms, 180 k-points, spin-polarised): 97 s on 16 vCPUs (Intel Xeon).", "r²SCAN+U single point (16 atoms, 180 k-points, spin-polarised): 2.1 min on 16 vCPUs (Intel Xeon).", "Together these used 59 vCPU-minutes."]}}